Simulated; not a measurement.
{"formula": "SnV(PO4)2", "space_group": "P2_1/m", "property": "refractive index and optical absorption", "method": {"name": "r²SCAN+U by independent particles, moved to HSE06's gap, without excitons, local fields, phonons or spin–orbit coupling", "program": "dft", "known_error": "We have no test on magnets, and in our tests on 54 other crystals with direct gaps over 1.2 eV, it missed the refractive index measured below the gap by 3% on average."}, "notes": ["HSE06 can hold up moments and open a false gap in a compound that is really a metal, as many with one d electron or a mixed valence are.", "The onsets share the error of HSE06's gap. In our tests on seven magnetic oxides of Ti or V, HSE06's gap was 0.9 to 2.2 eV wider than the measured one.", "The remaining notes are on the crystal's structure and ground state.", "In our tests on oxides, the gap in r²SCAN with a U missed measured ones by 0.5 eV on average, and was about as often too wide as too narrow.", "r²SCAN+U can choose the wrong magnetic order, or give one to a crystal that really has none."], "caution": "Some of these results are doubtful; see the notes after them.", "structure": {"cell": {"a": 4.922, "b": 5.879, "c": 9.961, "beta": 90.46}, "sites": [["Sn", "2e", 0.0621, 0.25, 0.2242], ["V", "2e", 0.4357, 0.25, 0.7293], ["P", "2e", 0.6351, 0.25, 0.4101], ["P", "2e", 0.8881, 0.25, 0.9132], ["O", "2e", 0.1889, 0.25, 0.8968], ["O", "2e", 0.3311, 0.25, 0.3752], ["O", "2e", 0.6751, 0.25, 0.5582], ["O", "2e", 0.8101, 0.25, 0.0623], ["O", "4f", 0.256, 0.5437, 0.1592], ["O", "4f", 0.2159, 0.5483, 0.6643]], "relaxed_in": "r²SCAN+U (U = 1 eV on V)", "starting_structure": "a calculated one from the Materials Project"}, "values": {"refractive_index_at_long_wavelengths": 1.79, "electronic_permittivity": 3.22, "refractive_index_at_589_nm": 1.81, "refractive_index_at_589_nm_by_polarisation": {"at 35° from a": 1.77, "at 34° from c": 1.76, "at 9° from b": 1.91}, "birefringence_at_long_wavelengths": 0.067, "birefringence_at_589_nm": 0.144, "abbe_number": null, "onset_of_direct_absorption_at_1_per_μm_eV": 1.65, "onset_above_band_gap_eV": 0.25, "onset_of_direct_absorption_at_10_per_μm_eV": 6.32, "direct_absorption_at_589_nm_per_μm": 4.7, "efficiency_of_an_ideal_solar_cell_0.5_μm_thick_by_direct_absorption_percent": 23.3}, "ground_state": {"method": "r²SCAN+U", "program": "dft", "energy_above_hull_meV_per_atom": 87, "magnetic_order": "antiferromagnetic"}, "notes_on_the_results": {"notes": ["Every transition is moved up by 0.83 eV, which makes the least direct gap 1.41 eV, as in HSE06. That is also its band gap.", "The transition across r²SCAN+U's least direct gap is forbidden or nearly so: its Kane energy 2|p|²/m is under 0.01 eV. No transition at that point up to 3.0 eV higher has a mean Kane energy of 1 eV.", "Some polarisation reaches 1 per μm at 1.62 eV, and at 1.85 eV all of them do, a spread of 0.23 eV. The first polarisation lies at 28° from a and the last at 26° from c, 88° apart.", "Up to 8 eV, the mean ε₂, smoothed by 0.1 eV, has peaks of 0.73 at 2.1 eV, 0.65 at 2.9 eV and 1.2 at 7.4 eV.", "Light of 589 nm lies above the direct gap, so the index there is the real part of a complex one, which we haven't tested and which can change fast with the wavelength. The mean index doesn't rise from 656 nm to 486, where it is 1.90 and 1.76, so it has no Abbe number.", "Sunlight (AM1.5G) offers 32.7 mA/cm² above the band gap of 1.41 eV, of which a film 500 nm thick on a mirror, with no reflection at its front, absorbs 23.0. With only the radiative loss of a perfect absorber with that gap, a film's efficiency would be 23.3%. That is as uncertain as the absorption near the edge.", "The shift exceeds the gap that it corrects, so the strength of the absorption near the edge is uncertain. Where that absorption is strong, the index is uncertain too, even at long wavelengths. In a magnet one shift for all transitions is crude, and those within an ion's own shell, which colour many such crystals, are missing."]}, "run_times": {"this_property": ["HSE06 single point with band energies (48 atoms, 20 k-points, bands at 6 k-points, spin-polarised): 98 s on 32 vCPUs (AMD EPYC).", "r²SCAN+U single point with independent-particle optics (48 atoms, 64 k-points, 320 bands, k·p interpolation between the k-points, spin-polarised): 3.7 min on 16 vCPUs (AMD EPYC).", "r²SCAN+U single point with independent-particle optics (48 atoms, 64 k-points, 1 k-point for the optics, 80 empty bands, spin-polarised): 2.1 min on 16 vCPUs (AMD EPYC).", "Together these used 2.4 vCPU-hours."]}}